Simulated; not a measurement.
{"formula": "K3IrO3", "space_group": "P6_3/mmc", "property": "spin–orbit splittings at the band edges", "method": {"name": "r²SCAN with spin–orbit coupling", "program": "dft", "known_error": "In our tests on 11 semiconductors with no atom heavier than tellurium, r²SCAN's split-off energies were typically 5% under the measured ones (in Carrier and Wei, arXiv:cond-mat/0403409), while its gaps are usually too narrow, and its spin splittings have had only one test against measurement (Sakano et al., arXiv:1205.3005)."}, "notes": ["The bands, and so the gap, were made self-consistent with spin–orbit coupling, with no atom moved.", "The crystal has an inversion, which with time reversal keeps every level twofold, so no band's spins are split.", "The remaining notes are on the crystal's structure and ground state.", "In our tests on compounds of Rh, Ir, Pd, Pt or Au with oxygen or a halogen, the gap in r²SCAN was typically 30 to 50% narrower than HSE06's, which may itself be too wide."], "structure": {"cell": {"a": 7.99, "c": 5.434}, "sites": [["K", "6h", 0.8182, 0.6364, 0.25], ["Ir", "2c", "1/3", "2/3", 0.25], ["O", "6h", 0.1998, 0.3996, 0.25]], "relaxed_in": "r²SCAN", "starting_structure": "a calculated one from the Alexandria database"}, "values": {"r²SCAN_gap_without_the_coupling_eV": 1.32, "r²SCAN_gap_with_the_coupling_eV": 1.26, "valence_top_at": "Γ", "conduction_bottom_at": "K", "valence_spin_splitting_meV": 0, "valence_spin_splitting_coefficient_α_eV_Å": 0, "conduction_spin_splitting_meV": 0, "conduction_spin_splitting_coefficient_α_eV_Å": 0}, "ground_state": {"method": "r²SCAN", "program": "dft", "energy_above_hull_meV_per_atom": 101, "magnetic_order": "none"}, "notes_on_the_results": {"notes": ["Without the coupling, neither edge is a threefold level that lies clear of the other bands, so no split-off energy is given."]}, "run_times": {"this_property": ["r²SCAN+SOC single point with band energies (14 atoms, 45 k-points, with a search for the band edges over many further k-points): 10 s on 16 vCPUs (Intel Xeon)."]}}